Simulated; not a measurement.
{"formula": "Co3Ga2Ge", "space_group": "Cmmm", "property": "orbital make-up of the electronic states", "method": {"name": "r²SCAN, with Löwdin's projections of the states", "program": "our DFT code", "known_error": "In our tests on 61 crystals, our DFT code and VASP agreed within 0.05 eV on a centre and 1 point on a share nine times in ten, but another choice of orbitals often changes a share by 10 to 60% of itself, and typically moves a centre by 0.1 eV, or by 0.3 for an early metal's d and 0.7 for a metal's p."}, "notes": ["Our DFT code projects the states on free atoms' orbitals, made orthogonal by Löwdin's method, and our own script averages over energy, so counts and shares are approximate.", "A shell's centre is the mean energy of the middle 80% of its filled states, over all its element's atoms, and its marks are the means around their 10% and 90% points. Its count includes its share of the bonds, so a formally empty shell has one too.", "Energies are from the Fermi level, and states are counted down to −12 eV, or −17 for Ga 4s, Ga 4p, Ge 4s and Ge 4p. A shell may have gaps between its marks, so its centre is a mean and needn't be a level. Weight in a distant band can pull a mark far out, and the centre too.", "Densities of states are of both spins, and are converged to about 5%, except beside narrow peaks and in dips. Those at the Fermi level are averaged over about 0.1 eV, so beside a steep edge they take in its tail.", "The rest of the states lies in shells that aren't named, such as most elements' outer s, or in no orbital, as between the atoms. Most metals' empty p shells aren't projected on, so their neighbours' counts and shares take in part of that weight.", "The remaining notes are on the crystal's structure and ground state.", "r²SCAN puts the magnetic metals Cr, Fe and Co too low in energy beside many of their compounds, so one that has been made can seem unstable, most of all where that element is among its competing phases.", "r²SCAN can give a metal moments that are too large, or that the real one lacks, and can choose the wrong order."], "values": {"filled_shells": {"Co 3d": {"electrons_per_atom": 8.0, "centre_eV": -1.88, "lower_mark_eV": -4.1, "upper_mark_eV": -0.7}, "Ga 4s": {"electrons_per_atom": 1.0, "centre_eV": -7.95, "lower_mark_eV": -11.0, "upper_mark_eV": -4.5}, "Ga 4p": {"electrons_per_atom": 2.4, "centre_eV": -4.8, "lower_mark_eV": -9.9, "upper_mark_eV": -1.5}, "Ge 4s": {"electrons_per_atom": 1.3, "centre_eV": -10.08, "lower_mark_eV": -12.7, "upper_mark_eV": -5.6}, "Ge 4p": {"electrons_per_atom": 2.9, "centre_eV": -5.06, "lower_mark_eV": -9.2, "upper_mark_eV": -1.8}}, "states_at_the_fermi_level_per_eV_per_atom": 0.34, "mean_states_per_eV_per_atom_in_ranges_from_the_fermi_level": {"−1.5 to 0 eV": 1.29, "−0.3 to 0 eV": 0.39, "0 to 0.3 eV": 0.31, "0 to 1.5 eV": 0.42}, "shares_at_the_fermi_level_percent": {"Co 3d": 66, "Ga 4p": 14, "Ge 4p": 7, "Ga 4s": 3, "Ge 4s": 2, "the rest": 7}, "states_at_the_fermi_level_per_eV_per_atom_of_its_element": {"Co 3d": 0.45, "Ga 4s": 0.032, "Ga 4p": 0.14, "Ge 4s": 0.04, "Ge 4p": 0.15}}, "structure": {"cell": {"a": 4.045, "b": 12.151, "c": 2.857}, "sites": [["Co", "2a", 0, 0, 0], ["Co", "4i", 0, 0.3396, 0], ["Ga", "4j", 0, 0.1706, 0.5], ["Ge", "2c", 0.5, 0, 0.5]], "relaxed_in": "r²SCAN", "starting_structure": "a calculated one from the Alexandria database"}, "ground_state": {"method": "r²SCAN", "program": "our DFT code", "energy_above_hull_meV_per_atom": 56, "magnetic_order": "ferromagnetic"}, "notes_on_the_results": {"notes": ["Within 1.5 eV of the Fermi level the density of states, per eV and atom and averaged over about 0.1 eV, is highest (2.55) at −1.45 eV. It stays above half of that from −1.88 to −0.63 eV. Within 1.5 eV of the Fermi level it is lowest (0.18) at +0.75 eV."]}, "run_times": {"this_property": ["Our DFT code, r²SCAN single point with density of states (6 atoms, 972 k-points, 6,647-point k-mesh for the density of states, spin-polarised): 39 s on 16 vCPUs (AMD EPYC)."]}}